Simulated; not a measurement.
{"formula": "KCoBr2F", "space_group": "P2_1/m", "property": "orbital make-up of the electronic states", "method": {"name": "r²SCAN+U+rVV10 (U = 2.3 eV on Co), with Löwdin's projections of the states", "program": "our DFT code", "known_error": "In our tests on eleven compounds of Cr to Ni, VASP's U, which acts on other orbitals than our DFT code's, gave the d states 1 to 9 points more of the valence edge, in one made the lowest empty state another band's, and moved the d states' centre up by up to 0.4 eV and the anion's p down by up to 0.6 in the five where those were compared, while another choice of orbitals often changes a share by 10 to 60% of itself."}, "notes": ["Our DFT code projects the states on free atoms' orbitals, made orthogonal by Löwdin's method, and our own script averages over energy, so counts and shares are approximate.", "A shell's centre is the mean energy of the middle 80% of its filled states, over all its element's atoms, and its marks are the means around their 10% and 90% points. Its count includes its share of the bonds, so a formally empty shell has one too.", "What a shell has below the lowest energy that is counted, as in the 2s bands of N, O and F, is left out, so its count can be short.", "Energies are from the valence-band top, and states are counted down to −12 eV, or −17 for K 3p. A shell may have gaps between its marks, so its centre is a mean and needn't be a level. Weight in a distant band can pull a mark far out, and the centre too.", "The U lowers the filled states of the shell that it acts on and raises the empty ones, so these figures depend on its size.", "The shares of the highest filled and the lowest empty state are means over any states that are degenerate with them. Those within 0.3 eV can differ, since a flatter band nearby can outweigh that state.", "The rest of the states lies in shells that aren't named, such as most elements' outer s, or in no orbital, as between the atoms. Most metals' empty p shells aren't projected on, so their neighbours' counts and shares take in part of that weight.", "These states are calculated without spin–orbit coupling, which would split Br 4p.", "The remaining notes are on the crystal's structure and ground state.", "In our tests on five chlorides and bromides, the gap in r²SCAN with a U was up to 1.5 eV too narrow. We have tested no fluoride, whose gap may be several eV too narrow.", "r²SCAN+U+rVV10 can choose the wrong magnetic order, or give one to a crystal that really has none."], "caution": "The crystal's structure or ground state is in some doubt; see the notes after the results.", "structure": {"cell": {"a": 7.304, "b": 3.968, "c": 9.4, "beta": 121.41}, "sites": [["K", "2e", 0.2844, 0.25, 0.1517], ["Co", "2e", 0.031, 0.25, 0.6833], ["Br", "2e", 0.2278, 0.25, 0.5146], ["Br", "2e", 0.7308, 0.25, 0.14], ["F", "2e", 0.9017, 0.25, 0.8168]], "relaxed_in": "r²SCAN+U+rVV10 (U = 2.3 eV on Co)", "starting_structure": "a calculated one from the Alexandria database"}, "values": {"filled_shells": {"K 3p": {"electrons_per_atom": 6.0, "centre_eV": -11.53, "lower_mark_eV": -11.6, "upper_mark_eV": -11.5}, "Co 3d": {"electrons_per_atom": 7.2, "centre_eV": -2.95, "lower_mark_eV": -4.9, "upper_mark_eV": -0.6}, "Br 4p": {"electrons_per_atom": 5.6, "centre_eV": -1.68, "lower_mark_eV": -3.7, "upper_mark_eV": -0.3}, "F 2p": {"electrons_per_atom": 5.8, "centre_eV": -2.89, "lower_mark_eV": -4.4, "upper_mark_eV": -1.3}}, "shares_within_0.3_eV_of_the_valence_band_top_percent": {"Br 4p": 83, "Co 3d": 12, "F 2p": 3, "the rest": 2}, "shares_within_0.3_eV_of_the_conduction_band_bottom_percent": {"Co 3d": 95, "F 2p": 2, "Br 4p": 1, "the rest": 2}, "shares_of_the_highest_filled_state_percent": {"Br 4p": 87, "Co 3d": 13}, "shares_of_the_lowest_empty_state_percent": {"Co 3d": 95, "F 2p": 3, "Br 4p": 1, "the rest": 2}}, "ground_state": {"method": "r²SCAN+U+rVV10", "program": "our DFT code", "energy_above_hull_meV_per_atom": 49, "magnetic_order": "antiferromagnetic"}, "notes_on_the_results": {"notes": ["The highest energy at which K 3p holds most of the states is −11.39 eV, and the next band begins 6.15 eV above that.", "The remaining notes are on the crystal's structure and ground state.", "The crystal's relaxation moved far from the starting structure.", "The electrons with a U may settle in several states, and this is the lowest that a search found in this cell."]}, "run_times": {"this_property": ["Our DFT code, r²SCAN+U+rVV10 single point with density of states (20 atoms, 63 k-points, 420-point k-mesh for the density of states, spin-polarised): 2.1 min on 16 vCPUs (Intel Xeon)."]}}